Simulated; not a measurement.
{"series": "Ions by the loss of Cp from MCp(py), in the gas", "what_changes": "the central atom, M", "about": "These values are gathered from the members' own records, and the series may have further members that aren't given here. A pair of members is compared in the methods that have both. The methods disagree on it if two put it in opposite orders, each by more than any stated margin, and it's otherwise too close to tell if one is within that margin. Signs are counted likewise. A percentage is null where the mean size is within the margin. Agreement between methods doesn't show that they're right.", "quantities": [{"quantity": "the threshold at 0 K of dissociative attachment, with the electron on what is lost, in eV", "methods_and_checks": ["A threshold is the least energy that an electron has to bring for the parts at rest, with no barrier or resonance calculated, and a negative one means that the step gives out energy. Single points in PySCF, in a triple-zeta basis with diffuse functions (quadruple zeta for CCSD(T)), on ωB97X-D3(BJ) structures, with a shared spin–orbit shift and, unless the value is vertical, zero-point energy. A member may never have been made. Each ion has the lowest form that any start reached. Other isomers weren't searched for, and may lie lower. Thresholds of attachment aren't checked against measurements."], "members": [{"member": "e⁻ + CoCp(py) → Co(py) + Cp⁻", "ωB97M-V": 1.76, "PBE0-D3(BJ)": 1.8, "r²SCAN-D4": 2.1, "B2GP-PLYP-D3(BJ)": 2.19}, {"member": "e⁻ + RhCp(py) → Rh(py) + Cp⁻", "note": "RhCp(py) has 4 further Rh–C contacts at a bonding distance (2.09, 2.10, 2.12 Å). Rh(py) has 3 further Rh–C contacts at a bonding distance (2.07, 2.26 Å).", "ωB97M-V": 1.87, "PBE0-D3(BJ)": 2.0, "r²SCAN-D4": 2.15, "B2GP-PLYP-D3(BJ)": 2.35}, {"member": "e⁻ + IrCp(py) → Ir(py) + Cp⁻", "note": "IrCp(py) has 4 further Ir–C contacts at a bonding distance (2.10, 2.11, 2.12 Å). In the reference determinant of B2GP-PLYP-D3(BJ), Ir(py) is a mixture of spins (⟨S²⟩ is 0.92, against 0.75 for a pure doublet), which makes B2GP-PLYP-D3(BJ) less sure.", "ωB97M-V": 3.32, "PBE0-D3(BJ)": 3.35, "r²SCAN-D4": 3.17, "B2GP-PLYP-D3(BJ)": 3.6}, {"member": "e⁻ + CuCp(py) → Cu(py) + Cp⁻", "ωB97M-V": 1.55, "PBE0-D3(BJ)": 1.46, "r²SCAN-D4": 1.62, "B2GP-PLYP-D3(BJ)": 1.6}], "agreement": {"margin": 0.05, "all methods": {"on_each_member's_sign": {"agree": 4, "disagree": 0}, "on_each_pair's_order": {"agree": 5, "disagree": 0, "too_close_to_tell": 1}}, "PBE0-D3(BJ) against ωB97M-V": {"on_each_member's_sign": {"agree": 4, "disagree": 0}, "on_each_pair's_order": {"agree": 6, "disagree": 0}, "mean_difference": 0.0275, "mean_absolute_difference_as_percent_of_the_mean_size": 3.4, "mean_absolute_difference_in_changes_between_members_as_percent_of_their_mean_size": 12.4}, "r²SCAN-D4 against ωB97M-V": {"on_each_member's_sign": {"agree": 4, "disagree": 0}, "on_each_pair's_order": {"agree": 5, "disagree": 0, "too_close_to_tell": 1}, "mean_difference": 0.135, "mean_absolute_difference_as_percent_of_the_mean_size": 9.9, "mean_absolute_difference_in_changes_between_members_as_percent_of_their_mean_size": 31.0}, "B2GP-PLYP-D3(BJ) against ωB97M-V": {"on_each_member's_sign": {"agree": 4, "disagree": 0}, "on_each_pair's_order": {"agree": 6, "disagree": 0}, "mean_difference": 0.31, "mean_absolute_difference_as_percent_of_the_mean_size": 14.6, "mean_absolute_difference_in_changes_between_members_as_percent_of_their_mean_size": 26.6}}}, {"quantity": "the threshold at 0 K of dissociative ionisation, in eV", "methods_and_checks": ["A threshold is the least energy that an electron has to bring for the parts at rest, with no barrier or resonance calculated, and a negative one means that the step gives out energy. Single points in PySCF, in a triple-zeta basis with diffuse functions (quadruple zeta for CCSD(T)), on ωB97X-D3(BJ) structures, with a shared spin–orbit shift and, unless the value is vertical, zero-point energy. A member may never have been made. Each ion has the lowest form that any start reached. Other isomers weren't searched for, and may lie lower. The check that follows covers only the members that are marked as within it. On 16 measured thresholds of dissociative ionisation (of halomethanes, three hydrides and three carbonyls), ωB97M-V is off by a mean of 0.25 eV (2.1%), which passes the limit of 3% that was set beforehand, as do its trends."], "members": [{"member": "e⁻ + CoCp(py) → Co(py)⁺ + Cp + 2 e⁻", "ωB97M-V": 8.98, "PBE0-D3(BJ)": 9.05, "r²SCAN-D4": 9.5, "B2GP-PLYP-D3(BJ)": 9.16}, {"member": "e⁻ + RhCp(py) → Rh(py)⁺ (rearranged) + Cp + 2 e⁻", "note": "RhCp(py) has 4 further Rh–C contacts at a bonding distance (2.09, 2.10, 2.12 Å). Rh(py)⁺ has 3 stretched or broken Rh–C bonds (4.31, 4.85 Å). So this value isn't comparable with an intact ion's.", "ωB97M-V": 9.69, "PBE0-D3(BJ)": 9.82, "r²SCAN-D4": 10.11, "B2GP-PLYP-D3(BJ)": 10.43}, {"member": "e⁻ + IrCp(py) → Ir(py)⁺ + Cp + 2 e⁻", "note": "IrCp(py) has 4 further Ir–C contacts at a bonding distance (2.10, 2.11, 2.12 Å).", "ωB97M-V": 11.47, "PBE0-D3(BJ)": 11.57, "r²SCAN-D4": 11.57, "B2GP-PLYP-D3(BJ)": 11.99}, {"member": "e⁻ + CuCp(py) → Cu(py)⁺ + Cp + 2 e⁻", "ωB97M-V": 8.64, "PBE0-D3(BJ)": 8.66, "r²SCAN-D4": 9.02, "B2GP-PLYP-D3(BJ)": 8.82}], "agreement": {"margin": 0.05, "all methods": {"on_each_member's_sign": {"agree": 4, "disagree": 0}, "on_each_pair's_order": {"agree": 6, "disagree": 0}}, "PBE0-D3(BJ) against ωB97M-V": {"on_each_member's_sign": {"agree": 4, "disagree": 0}, "on_each_pair's_order": {"agree": 6, "disagree": 0}, "mean_difference": 0.08, "mean_absolute_difference_as_percent_of_the_mean_size": 0.8, "mean_absolute_difference_in_changes_between_members_as_percent_of_their_mean_size": 3.9}, "r²SCAN-D4 against ωB97M-V": {"on_each_member's_sign": {"agree": 4, "disagree": 0}, "on_each_pair's_order": {"agree": 6, "disagree": 0}, "mean_difference": 0.355, "mean_absolute_difference_as_percent_of_the_mean_size": 3.7, "mean_absolute_difference_in_changes_between_members_as_percent_of_their_mean_size": 14.1}, "B2GP-PLYP-D3(BJ) against ωB97M-V": {"on_each_member's_sign": {"agree": 4, "disagree": 0}, "on_each_pair's_order": {"agree": 6, "disagree": 0}, "mean_difference": 0.405, "mean_absolute_difference_as_percent_of_the_mean_size": 4.2, "mean_absolute_difference_in_changes_between_members_as_percent_of_their_mean_size": 22.0}}}, {"quantity": "the threshold at 0 K of dissociative attachment, with the electron on what remains, in eV", "methods_and_checks": ["A threshold is the least energy that an electron has to bring for the parts at rest, with no barrier or resonance calculated, and a negative one means that the step gives out energy. Single points in PySCF, in a triple-zeta basis with diffuse functions (quadruple zeta for CCSD(T)), on ωB97X-D3(BJ) structures, with a shared spin–orbit shift and, unless the value is vertical, zero-point energy. A member may never have been made. Each ion has the lowest form that any start reached. Other isomers weren't searched for, and may lie lower. Thresholds of attachment aren't checked against measurements."], "members": [{"member": "e⁻ + CoCp(py) → Co(py)⁻ + Cp", "note": "The double hybrid lies 0.63 eV outside the other functionals' range for this value. Either side may be wrong, as where one determinant describes a species badly. The quintet of Co(py)⁻ lies too close to its triplet to be sure of its spin. Its own record has more doubts.", "ωB97M-V": 2.93, "PBE0-D3(BJ)": 2.82, "r²SCAN-D4": 2.91, "B2GP-PLYP-D3(BJ)": 3.56}, {"member": "e⁻ + RhCp(py) → Rh(py)⁻ (rearranged) + Cp", "note": "RhCp(py) has 4 further Rh–C contacts at a bonding distance (2.09, 2.10, 2.12 Å). Rh(py)⁻ has 1 stretched or broken Rh–N bond (3.49 Å). So this value isn't comparable with an intact ion's.", "ωB97M-V": 3.19, "PBE0-D3(BJ)": 3.04, "r²SCAN-D4": 2.99, "B2GP-PLYP-D3(BJ)": 3.09}, {"member": "e⁻ + IrCp(py) → Ir(py)⁻ (as loosely held pieces) + Cp", "note": "IrCp(py) has 4 further Ir–C contacts at a bonding distance (2.10, 2.11, 2.12 Å). Ir(py)⁻ has 1 stretched or broken Ir–N bond (6.15 Å). Without the long bond, its pieces are Ir (Hirshfeld charge -0.81) and C5H5N (Hirshfeld charge -0.19). So this value isn't comparable with an intact ion's. The methods disagree on the spin of Ir(py)⁻: the singlet is lower in PBE0-D3(BJ) and r²SCAN-D4, by up to 0.61 eV. The relaxed Ir(py)⁻ is taken as the triplet in every method.", "ωB97M-V": 4.58, "PBE0-D3(BJ)": 4.62, "r²SCAN-D4": 4.48, "B2GP-PLYP-D3(BJ)": 4.96}, {"member": "e⁻ + CuCp(py) → Cu(py)⁻ (as loosely held pieces) + Cp", "note": "Cu(py)⁻ has 1 stretched or broken Cu–N bond (6.33 Å). Without the long bond, its pieces are Cu (Hirshfeld charge -0.82) and C5H5N (Hirshfeld charge -0.18). So this value isn't comparable with an intact ion's.", "ωB97M-V": 2.47, "PBE0-D3(BJ)": 2.33, "r²SCAN-D4": 2.56, "B2GP-PLYP-D3(BJ)": 2.65}], "agreement": {"margin": 0.05, "all methods": {"on_each_member's_sign": {"agree": 4, "disagree": 0}, "on_each_pair's_order": {"agree": 5, "disagree": 1}}, "PBE0-D3(BJ) against ωB97M-V": {"on_each_member's_sign": {"agree": 4, "disagree": 0}, "on_each_pair's_order": {"agree": 6, "disagree": 0}, "mean_difference": -0.09, "mean_absolute_difference_as_percent_of_the_mean_size": 3.3, "mean_absolute_difference_in_changes_between_members_as_percent_of_their_mean_size": 9.1}, "r²SCAN-D4 against ωB97M-V": {"on_each_member's_sign": {"agree": 4, "disagree": 0}, "on_each_pair's_order": {"agree": 6, "disagree": 0}, "mean_difference": -0.0575, "mean_absolute_difference_as_percent_of_the_mean_size": 3.1, "mean_absolute_difference_in_changes_between_members_as_percent_of_their_mean_size": 14.4}, "B2GP-PLYP-D3(BJ) against ωB97M-V": {"on_each_member's_sign": {"agree": 4, "disagree": 0}, "on_each_pair's_order": {"agree": 5, "disagree": 1}, "mean_difference": 0.272, "mean_absolute_difference_as_percent_of_the_mean_size": 9.8, "mean_absolute_difference_in_changes_between_members_as_percent_of_their_mean_size": 36.3}}}]}